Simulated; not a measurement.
{"formula": "Mg4Pt15Zn", "space_group": "P4/mmm", "property": "optical response and colour of a metal", "method": {"name": "r²SCAN", "program": "dft", "known_error": "In our tests on 21 metals, its reflectance near 633 nm missed the measured one by 4 percentage points in the median, but by 19 to 28 in copper, TiN and AuAl₂, and in an earlier test by 38 in VN."}, "notes": ["The spectrum is that of independent particles, without local fields or spin–orbit coupling. The free electrons' damping isn't calculated, but taken as 0.1 eV. The transitions between bands are smeared by 0.1 eV, and their lifetimes, which would smooth peaks and dips, are left out.", "A reflectance is a flat surface's at normal incidence, and the colour is that of its mirror reflection in daylight. They and ε are means over polarisations. The film is free-standing and has that mean ε, and the sunlight is AM1.5G. The sphere is far smaller than the wavelength, and a value for a range is a mean over photon energy. The dip is the lowest clear local minimum from 390 to 750 nm, and its place is only rough.", "The lowest plasmon is taken as the first energy at which ε₁ rises through zero with an ε₂ under 2, or under 5 if that zero is sharp. The strongest peak of energy loss can lie far higher. Over 8 eV ε₁ often grazes zero, so the plasmon can be many eV wide, and another zero could have counted. Its energy hasn't been tested against measurement."], "structure": {"cell": {"a": 3.922, "c": 19.605}, "sites": [["Mg", "2g", 0, 0, 0.1984], ["Mg", "2g", 0, 0, 0.3997], ["Pt", "1c", 0.5, 0.5, 0], ["Pt", "2e", 0, 0.5, 0.5], ["Pt", "2h", 0.5, 0.5, 0.199], ["Pt", "2h", 0.5, 0.5, 0.3996], ["Pt", "4i", 0, 0.5, 0.0982], ["Pt", "4i", 0, 0.5, 0.2993], ["Zn", "1a", 0, 0, 0]], "relaxed_in": "r²SCAN", "starting_structure": "a guess, made by putting other elements into another crystal's structure, and relaxing or resizing it with learned potentials"}, "values": {"unscreened_plasma_energy_of_free_electrons_eV": 5.85, "least_unscreened_plasma_energy_over_polarisations_eV": 5.42, "polarisation_of_plasmon_and_onset": "across c", "lowest_plasmon_eV": 20.19, "interband_onset_eV": null, "reflectance_percent": {"450 nm": 66, "550 nm": 67, "633 nm": 63, "650 nm": 64}, "permittivity_at_633_nm": {"ε1": -7.6, "ε2": 24}, "dip_in_reflectance": {"wavelength_nm": 610, "reflectance_percent": 62}, "interband_ε2": {"0.5 eV": 38, "0.75 eV": 32, "1 eV": 38, "1.25 eV": 37, "1.5 eV": 32, "2 eV": 24, "3 eV": 12, "5 eV": 5.2}, "plasmonic_quality_−ε1/ε2_at_633_nm": 0.32, "colour_CIELAB": {"L*": 85, "a*": -4, "b*": 0, "C*": 4}, "sunlight_absorbed_by_an_opaque_piece_percent": 30, "daylight_through_a_10_nm_film_percent": 16, "width_of_hyperbolic_range_eV": 0.0, "absorption_of_a_small_sphere_in_water_um2_per_um3": {"400 to 700 nm": 14, "700 to 1350 nm": 3.8}, "mean_interband_ε2_from_800_to_2500_nm": 34}, "ground_state": {"method": "r²SCAN", "program": "dft", "energy_above_hull_meV_per_atom": 0, "magnetic_order": "none"}, "notes_on_the_results": {"notes": ["The free electrons' plasma energy is 5.85 eV (6.1 across c and 5.4 along c). The plasmon is given for light polarised across c, where the crystal conducts best. That polarisation's ε₁ first rises through zero at 7.04 eV, but with an ε₂ of 3.9 that is too damped to count as a plasmon. With such a loss a zero counts only if its width is under a fifth of its energy, and this one's width is 5.75 eV. The lowest zero that is sharp, or has little loss, is the plasmon at 20.19 eV.", "Up to 8 eV, the mean ε₂ of the transitions between bands has a local peak of 40 at 1.1 eV. For light polarised across c, the ε₂ of the transitions between bands is already over 1 at 0.3 eV, the lowest energy that is looked at, so no onset is given. A clear window, in which it stays under 1 just above the plasmon, is looked for only where the plasmon lies under 5 eV.", "Between 0.5 and 5 eV, a small sphere of it in water absorbs with its most prominent peak at 4.73 eV, where its cross-section for each volume is 100 μm² per μm³ and ε is −2.3 + 4.7i. The sphere's plasmon needs ε₁ near −3.5 and a small ε₂."]}, "run_times": {"this_property": ["r²SCAN single point with independent-particle optics (20 atoms, 256 k-points, 128-point k-mesh for the optics, 333 bands, k·p interpolation between the k-points): 5.5 min on 4 vCPUs (AMD EPYC)."]}}